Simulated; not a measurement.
{"formula": "Mg2NiPt", "space_group": "Fm-3m", "property": "orbital make-up of the electronic states", "method": {"name": "r²SCAN, with Löwdin's projections of the states", "program": "our DFT code", "known_error": "In our tests on 61 crystals, our DFT code and VASP agreed within 0.05 eV on a centre and 1 point on a share nine times in ten, but another choice of orbitals often changes a share by 10 to 60% of itself, and typically moves a centre by 0.1 eV, or by 0.3 for an early metal's d and 0.7 for a metal's p."}, "notes": ["Our DFT code projects the states on free atoms' orbitals, made orthogonal by Löwdin's method, and our own script averages over energy, so counts and shares are approximate.", "A shell's centre is the mean energy of the middle 80% of its filled states, over all its element's atoms, and its marks are the means around their 10% and 90% points. Its count includes its share of the bonds, so a formally empty shell has one too.", "Energies are from the Fermi level, and states are counted down to −12 eV. A shell may have gaps between its marks, so its centre is a mean and needn't be a level. Weight in a distant band can pull a mark far out, and the centre too.", "Densities of states are of both spins, and are converged to about 5%, except beside narrow peaks and in dips. Those at the Fermi level are averaged over about 0.1 eV, so beside a steep edge they take in its tail.", "These states are calculated without spin–orbit coupling, which would split Pt 5d.", "The remaining notes are on the crystal's structure and ground state.", "r²SCAN can give a metal moments that are too large, or that the real one lacks, and can choose the wrong order."], "caution": "Some of these results are doubtful; see the notes after them.", "values": {"filled_shells": {"Ni 3d": {"electrons_per_atom": 9.0, "centre_eV": -1.78, "lower_mark_eV": -3.1, "upper_mark_eV": -1.1}, "Pt 5d": {"electrons_per_atom": 9.4, "centre_eV": -3.64, "lower_mark_eV": -4.6, "upper_mark_eV": -2.2}}, "states_at_the_fermi_level_per_eV_per_atom": 0.34, "mean_states_per_eV_per_atom_in_ranges_from_the_fermi_level": {"−1.5 to 0 eV": 0.68, "−0.3 to 0 eV": 0.24, "0 to 0.3 eV": 0.4, "0 to 1.5 eV": 0.35}, "shares_at_the_fermi_level_percent": {"Ni 3d": 40, "Pt 5d": 12, "the rest": 48}, "states_at_the_fermi_level_per_eV_per_atom_of_its_element": {"Ni 3d": 0.55, "Pt 5d": 0.17}}, "structure": {"cell": {"a": 6.171}, "sites": [["Mg", "8c", 0.25, 0.25, 0.25], ["Ni", "4a", 0, 0, 0], ["Pt", "4b", 0.5, 0.5, 0.5]], "relaxed_in": "r²SCAN", "starting_structure": "a calculated one from the Alexandria database"}, "ground_state": {"method": "r²SCAN", "program": "our DFT code", "energy_above_hull_meV_per_atom": 46, "magnetic_order": "antiferromagnetic", "kind_of_order_is_decided_in_this_method": false}, "notes_on_the_results": {"notes": ["Within 1.5 eV of the Fermi level the density of states, per eV and atom and averaged over about 0.1 eV, is highest (2.44) at the lower end of that range. Within 1.5 eV of the Fermi level it is lowest (0.23) at −0.20 eV.", "The rest of the states lies in shells that aren't named, such as most elements' outer s, or in no orbital, as between the atoms. At the Fermi level it is so large that the named shells are a poor description. Most metals' empty p shells aren't projected on, so their neighbours' counts and shares take in part of that weight.", "The remaining notes are on the crystal's structure and ground state.", "The magnetic order is undecided, since the lowest states are too close to rank with confidence.", "In its magnetic order, a distortion strains the crystal by up to 0.5%, which is averaged out in the structure that is given."]}, "run_times": {"this_property": ["Our DFT code, r²SCAN single point with density of states (8 atoms, 384 k-points, 2,475-point k-mesh for the density of states, spin-polarised): 28 s on 16 vCPUs (AMD EPYC)."]}}